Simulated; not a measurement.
{"material": "amorphous SiO₂/largely crystalline HfO₂ with an oxide layer of 75% Zr and 25% Ce", "family": "dipole layers between amorphous silica and largely crystalline hafnia", "design": {"dopant": "Ce", "codopant": "Zr", "share": 75}, "added_cations_1e14_per_cm2": {"Ce": 1.81, "Zr": 5.44}, "method": "Learned potentials made this structure. NEP89 quenched the two films, and PET-MAD relaxed them, and then, with every mass set to 25 u, melted the middle of the stack at 5000 K, held it at 3200 K for 4.5 ps, cooled it to 1400 K in 9 ps and then to 100 K, and relaxed it. r²SCAN at 500 eV (PAW, Γ point, dipole correction) then relaxed it for up to 12 steps, towards 0.12 eV/Å. Atoms tagged 0 stayed where the potentials put them, and those tagged 2 moved as one body. The undoped stacks' and crystalline oxides' values were calculated beforehand in the DFT code, with the same PAW files. A threshold shift is the vacuum step of a blank, which is the same stack with a layer of HfO₂, less this stack's.", "check_against_measurements": "This method missed its check: for six elements, differences between mean shifts were 0.32 V off, where 0.25 was allowed and predicting no change gives 0.44. That supports a large change's direction, and not its size. The other quantities are unchecked. No measured shift was compared for Ce. No measured shift was compared for Zr.", "limits": "There is no silicon channel, gate metal or fixed charge, and the layer was put at the interface by hand. The potentials have no explicit long-range electrostatics. PET-MAD's energies favour large dipoles more than r²SCAN's do, so it probably exaggerates differences between layers. The slab's free faces can set its gap. The melt's height is fixed by an assumed volume for each oxide, which the added thickness mostly repeats.", "note": "This is one small glass. Its step scatters from glass to glass by 0.6 to 1.2 V, depending on the layer, so only the mean of many is a prediction. A state's shares are as the DFT code divides it among the atoms, and another division would give other shares.", "zero_of_the_shifts": "The blank only adds HfO₂ to HfO₂, which should shift nothing, yet its vacuum step lies 0.26 ± 0.05 V from that of the stack with no layer, for an unknown cause. So the zero of these shifts is unsure by about that much, and those from the blank were mostly more negative than the measured ones.", "threshold_shift_of_all_cells_V": {"mean": -0.289, "standard_error": 0.06, "cells": 124, "mean_from_the_stack_with_no_layer": -0.02}, "left_out_of_the_mean_because": "the gap was under 0.2 eV", "r2SCAN": {"vacuum_step_hafnia_less_silica_eV": -0.442, "slab_gap_eV": 0.137, "highest_filled_state_shares": {"O": 0.95, "Si": 0.0, "Hf": 0.03, "Zr": 0.02, "Ce": 0.0}, "lowest_empty_state_shares": {"O": 0.03, "Si": 0.0, "Hf": 0.0, "Zr": 0.0, "Ce": 0.97}, "threshold_shift_V": -1.481, "largest_force_left_eV_per_angstrom": 0.081, "dopants": {"Ce": {"effective_coordination_number": 4.23, "oxygen_bond_angstrom": 2.147, "share_of_its_oxygens_on_Si": 0.67, "share_of_its_oxygens_on_Hf": 0.33}, "Zr": {"effective_coordination_number": 5.15, "oxygen_bond_angstrom": 2.076, "share_of_its_oxygens_on_Si": 0.42, "share_of_its_oxygens_on_Hf": 0.46}}, "Si_O_Si_bridges": 40, "oxygens_on_one_Si": 16, "O_O_bonds": 0}, "structure_from_the_learned_potentials": {"cell_angstrom": [10.5, 10.5, 29.0], "elements": "O O O O O Si O Si O O O O Si O Si O Si O Si O O O O Si O Si Si Si O Si O O O Si O Si Si O Si Si O O Si O O Si O Si O O O O O O O Si Si O O O O Si O O O O O O Si O O Si O O O O Hf O Hf Hf Hf Hf O O O O O O O Hf O O O O O O Hf O Hf Hf O O O O O O Hf O O O O Hf O Hf O O O Hf O Hf O O O O Hf O O O O O Hf Hf Hf O O Hf Hf O O Hf O Hf Hf Hf Zr O O Zr O O O O O O Zr Ce O O O Ce O O O Zr O Zr Zr O", "tags": "111010001010100110011111111010010001111111010010001100111010000001000010112111222221212221211121221211112122112121212222221122122212111112112112111111111111111111111111", "positions_angstrom": [[4.28, 1.986, 10.068], [2.584, 7.618, 9.775], [9.423, 0.802, 8.825], [7.817, 4.798, 7.966], [0.808, 3.296, 14.49], [1.522, 1.25, 6.215], [5.402, 3.393, 7.709], [4.64, 0.647, 6.346], [6.798, 5.156, 11.723], [2.52, 8.545, 5.395], [3.94, 4.799, 9.697], [1.077, 5.396, 6.696], [4.448, 0.496, 9.424], [9.558, 6.74, 7.927], [8.636, 4.002, 6.81], [0.306, 2.691, 9.995], [10.448, 4.006, 10.913], [3.071, 0.876, 6.101], [10.462, 2.067, 8.569], [6.184, 10.003, 13.082], [1.486, 7.139, 12.26], [7.848, 6.882, 9.892], [7.971, 10.117, 11.116], [9.99, 2.726, 13.727], [0.316, 9.088, 13.196], [7.716, 6.498, 11.543], [6.51, 0.075, 11.598], [1.106, 8.886, 6.112], [9.744, 3.561, 12.329], [4.436, 5.568, 5.714], [0.708, 10.421, 5.652], [2.803, 9.491, 12.336], [4.964, 9.688, 5.713], [10.241, 6.297, 6.508], [1.336, 2.779, 5.61], [5.398, 5.117, 12.596], [4.733, 2.264, 11.611], [6.951, 7.596, 12.422], [5.794, 10.331, 14.639], [1.42, 8.706, 11.975], [9.486, 4.902, 9.924], [10.136, 1.172, 13.15], [2.011, 4.146, 6.242], [9.231, 6.467, 12.101], [1.316, 8.785, 7.739], [4.153, 4.334, 8.194], [4.2, 0.101, 14.582], [5.995, 3.208, 6.185], [0.04, 7.7, 5.73], [4.352, 5.691, 7.335], [1.353, 4.706, 11.181], [0.639, 9.248, 10.664], [7.597, 3.036, 6.079], [9.241, 5.176, 5.84], [3.037, 10.207, 9.302], [3.19, 0.206, 13.338], [0.29, 0.006, 14.008], [9.753, 3.099, 7.551], [6.25, 1.684, 11.764], [5.626, 4.54, 5.32], [3.855, 8.33, 7.634], [4.02, 8.399, 6.004], [4.667, 7.1, 5.268], [5.421, 1.825, 5.581], [1.115, 1.322, 7.76], [5.452, 10.15, 10.403], [2.792, 3.655, 7.595], [5.012, 0.698, 7.931], [2.661, 8.774, 8.656], [3.067, 4.83, 5.2], [0.679, 0.142, 17.802], [8.626, 5.834, 8.896], [4.561, 7.902, 18.973], [5.589, 0.271, 20.037], [2.219, 2.167, 23.799], [9.218, 0.54, 20.19], [6.232, 6.879, 18.545], [1.172, 8.274, 17.1], [7.468, 8.564, 23.372], [2.217, 5.978, 22.276], [0.468, 8.565, 23.374], [0.468, 3.314, 23.374], [7.469, 7.091, 21.984], [4.726, 2.794, 16.919], [0.468, 9.816, 21.789], [3.628, 0.002, 17.881], [0.469, 1.843, 21.984], [5.719, 7.419, 23.798], [0.469, 4.566, 21.791], [3.854, 4.901, 19.616], [9.216, 9.858, 23.745], [8.744, 5.718, 14.789], [2.355, 3.464, 19.023], [9.928, 5.915, 19.884], [9.217, 2.167, 23.798], [7.572, 5.148, 18.604], [3.969, 8.564, 23.375], [7.467, 1.842, 21.984], [7.801, 1.857, 16.439], [5.717, 5.978, 22.276], [10.208, 3.971, 17.424], [7.275, 1.969, 18.542], [4.568, 5.557, 17.812], [3.223, 4.822, 15.681], [2.218, 7.418, 23.8], [5.688, 5.738, 20.208], [5.717, 0.729, 22.273], [9.218, 7.417, 23.799], [9.914, 8.702, 19.089], [1.862, 0.455, 14.247], [3.966, 4.564, 21.793], [0.763, 7.156, 18.959], [7.468, 9.815, 21.788], [5.25, 4.532, 16.187], [3.966, 9.814, 21.791], [5.008, 3.195, 19.569], [2.216, 9.859, 23.748], [2.217, 0.729, 22.274], [0.468, 7.092, 21.985], [9.218, 0.729, 22.273], [5.718, 2.168, 23.799], [5.717, 4.61, 23.75], [10.474, 10.264, 15.534], [9.166, 3.268, 20.024], [7.468, 3.314, 23.374], [3.968, 1.842, 21.985], [6.104, 9.023, 15.51], [3.968, 7.09, 21.988], [7.466, 4.565, 21.791], [2.215, 4.609, 23.751], [7.189, 3.622, 19.748], [9.218, 5.978, 22.275], [7.49, 10.449, 19.31], [8.301, 0.022, 17.336], [1.602, 5.734, 17.703], [3.835, 9.527, 19.697], [3.674, 2.023, 18.367], [9.217, 4.607, 23.747], [2.378, 0.714, 20.134], [0.554, 10.258, 19.695], [5.718, 9.86, 23.747], [0.289, 4.186, 19.6], [8.663, 5.209, 16.766], [3.968, 3.313, 23.375], [2.829, 5.991, 10.918], [2.137, 5.873, 20.194], [4.676, 3.722, 12.227], [9.61, 8.955, 16.983], [8.982, 8.251, 14.95], [3.07, 8.556, 15.593], [7.16, 3.767, 16.422], [1.957, 8.651, 19.733], [9.471, 6.925, 17.333], [7.221, 8.55, 18.78], [1.532, 3.767, 16.27], [9.31, 9.439, 9.676], [1.039, 6.166, 14.981], [2.243, 1.981, 16.748], [6.64, 6.355, 16.544], [6.961, 7.334, 14.582], [4.318, 6.243, 12.193], [8.929, 2.536, 14.928], [5.686, 5.257, 14.203], [10.141, 6.933, 13.844], [6.489, 1.126, 15.238], [2.147, 10.2, 16.443], [2.46, 6.793, 16.163], [3.628, 1.447, 12.457]]}, "structure_after_r2SCAN": {"cell_angstrom": [10.5, 10.5, 29.0], "elements": "O O O O O Si O Si O O O O Si O Si O Si O Si O O O O Si O Si Si Si O Si O O O Si O Si Si O Si Si O O Si O O Si O Si O O O O O O O Si Si O O O O Si O O O O O O Si O O Si O O O O Hf O Hf Hf Hf Hf O O O O O O O Hf O O O O O O Hf O Hf Hf O O O O O O Hf O O O O Hf O Hf O O O Hf O Hf O O O O Hf O O O O O Hf Hf Hf O O Hf Hf O O Hf O Hf Hf Hf Zr O O Zr O O O O O O Zr Ce O O O Ce O O O Zr O Zr Zr O", "tags": "111010001010100110011111111010010001111111010010001100111010000001000010112111222221212221211121221211112122112121212222221122122212111112112112111111111111111111111111", "positions_angstrom": [[4.314, 2.034, 10.0], [2.557, 7.627, 9.756], [9.445, 0.771, 8.865], [7.817, 4.798, 7.966], [0.732, 3.496, 14.409], [1.522, 1.25, 6.215], [5.402, 3.393, 7.709], [4.64, 0.647, 6.346], [6.863, 5.277, 11.677], [2.52, 8.545, 5.395], [3.92, 4.819, 9.686], [1.077, 5.396, 6.696], [4.442, 0.518, 9.422], [9.558, 6.74, 7.927], [8.636, 4.002, 6.81], [0.271, 2.712, 9.993], [10.442, 4.051, 10.892], [3.071, 0.876, 6.101], [10.462, 2.067, 8.569], [6.15, 10.078, 13.126], [1.487, 7.256, 12.209], [7.78, 6.934, 9.767], [7.953, 10.172, 11.144], [9.916, 2.917, 13.67], [0.29, 9.283, 13.062], [7.653, 6.687, 11.44], [6.464, 0.11, 11.624], [1.106, 8.886, 6.112], [9.649, 3.751, 12.279], [4.436, 5.568, 5.714], [0.708, 10.421, 5.652], [2.809, 9.628, 12.295], [4.964, 9.688, 5.713], [10.241, 6.297, 6.508], [1.336, 2.779, 5.61], [5.442, 5.233, 12.514], [4.744, 2.359, 11.543], [6.779, 7.761, 12.226], [5.702, 10.54, 14.652], [1.449, 8.817, 11.94], [9.507, 4.969, 9.92], [10.03, 1.376, 13.033], [2.011, 4.146, 6.242], [9.189, 6.879, 11.913], [1.316, 8.785, 7.739], [4.153, 4.334, 8.194], [4.129, 0.386, 14.523], [5.995, 3.208, 6.185], [0.04, 7.7, 5.73], [4.352, 5.691, 7.335], [1.354, 4.719, 11.171], [0.679, 9.339, 10.583], [7.597, 3.036, 6.079], [9.241, 5.176, 5.84], [3.039, 10.215, 9.292], [3.132, 0.392, 13.267], [0.221, 0.21, 13.859], [9.753, 3.099, 7.551], [6.233, 1.721, 11.742], [5.626, 4.54, 5.32], [3.855, 8.33, 7.634], [4.02, 8.399, 6.004], [4.667, 7.1, 5.268], [5.421, 1.825, 5.581], [1.115, 1.322, 7.76], [5.436, 10.17, 10.414], [2.792, 3.655, 7.595], [5.012, 0.698, 7.931], [2.661, 8.774, 8.656], [3.067, 4.83, 5.2], [0.516, 0.421, 17.641], [8.626, 5.834, 8.896], [4.4, 8.183, 18.742], [5.436, 0.585, 19.859], [2.088, 2.496, 23.636], [9.102, 0.839, 20.029], [6.1, 7.184, 18.375], [1.108, 8.55, 17.005], [7.338, 8.893, 23.209], [2.086, 6.307, 22.114], [0.337, 8.894, 23.212], [0.338, 3.643, 23.211], [7.338, 7.42, 21.821], [4.646, 3.022, 16.787], [0.337, 10.145, 21.627], [3.511, 0.255, 17.733], [0.338, 2.172, 21.822], [5.589, 7.748, 23.635], [0.338, 4.895, 21.629], [3.746, 5.191, 19.466], [9.085, 10.187, 23.583], [8.603, 5.984, 14.614], [2.26, 3.759, 18.825], [9.824, 6.219, 19.681], [9.086, 2.496, 23.635], [7.458, 5.453, 18.45], [3.838, 8.893, 23.213], [7.336, 2.17, 21.821], [7.705, 2.133, 16.371], [5.587, 6.307, 22.113], [10.096, 4.247, 17.263], [7.18, 2.26, 18.436], [4.474, 5.816, 17.665], [3.129, 5.094, 15.546], [2.087, 7.746, 23.638], [5.561, 6.079, 20.047], [5.586, 1.058, 22.111], [9.087, 7.746, 23.637], [9.816, 8.979, 18.941], [1.773, 0.711, 14.084], [3.835, 4.893, 21.63], [0.696, 7.459, 18.825], [7.337, 10.144, 21.626], [5.146, 4.769, 16.067], [3.835, 10.143, 21.628], [4.907, 3.498, 19.432], [2.085, 10.188, 23.586], [2.087, 1.058, 22.112], [0.338, 7.421, 21.822], [9.087, 1.058, 22.11], [5.587, 2.497, 23.636], [5.587, 4.939, 23.588], [10.395, 10.468, 15.377], [9.063, 3.594, 19.878], [7.337, 3.642, 23.212], [3.838, 2.171, 21.823], [5.941, 9.238, 15.545], [3.837, 7.419, 21.825], [7.335, 4.894, 21.628], [2.084, 4.938, 23.588], [7.095, 3.936, 19.622], [9.088, 6.307, 22.113], [7.361, 10.736, 19.195], [8.186, 0.28, 17.22], [1.488, 6.002, 17.562], [3.718, 9.797, 19.546], [3.588, 2.283, 18.261], [9.087, 4.936, 23.585], [2.26, 1.036, 19.947], [0.433, 10.555, 19.546], [5.588, 10.188, 23.585], [0.197, 4.499, 19.452], [8.56, 5.486, 16.642], [3.837, 3.642, 23.213], [2.81, 6.027, 10.917], [2.012, 6.156, 20.034], [4.749, 3.822, 12.14], [9.508, 9.248, 16.864], [8.827, 8.54, 14.751], [2.819, 8.85, 15.304], [7.076, 4.044, 16.294], [1.846, 8.958, 19.639], [9.343, 7.23, 17.112], [7.096, 8.832, 18.684], [1.463, 4.037, 16.183], [9.293, 9.438, 9.769], [0.906, 6.408, 14.9], [2.162, 2.221, 16.612], [6.528, 6.633, 16.381], [6.835, 7.623, 14.456], [4.35, 6.34, 12.086], [8.843, 2.745, 14.843], [5.673, 5.42, 14.107], [10.014, 7.168, 13.771], [6.436, 1.346, 15.154], [2.021, 10.507, 16.317], [2.351, 7.088, 16.026], [3.569, 1.599, 12.341]]}, "run_times": ["melt and quench of 2 cells with the learned potential PET-MAD, 64 runs (168 atoms): 2,177 to 7,781 s each on 4 vCPUs (AMD EPYC, Intel Xeon).", "r²SCAN relaxation, 128 runs (168 atoms): 385 to 3,536 s each on 16 vCPUs (AMD EPYC, Intel Xeon).", "HSE06 single point, 4 runs (168 atoms): 550 to 2,776 s each on 16 vCPUs (AMD EPYC, Intel Xeon)."]}